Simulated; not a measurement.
{"formula": "Co5PtAl6", "space_group": "Cmmm", "property": "orbital make-up of the electronic states", "method": {"name": "r²SCAN, with Löwdin's projections of the states", "program": "our DFT code", "known_error": "In our tests on 61 crystals, our DFT code and VASP agreed within 0.05 eV on a centre and 1 point on a share nine times in ten, but another choice of orbitals often changes a share by 10 to 60% of itself, and typically moves a centre by 0.1 eV, or by 0.3 for an early metal's d and 0.7 for a metal's p."}, "notes": ["Our DFT code projects the states on free atoms' orbitals, made orthogonal by Löwdin's method, and our own script averages over energy, so counts and shares are approximate.", "A shell's centre is the mean energy of the middle 80% of its filled states, over all its element's atoms, and its marks are the means around their 10% and 90% points. Its count includes its share of the bonds, so a formally empty shell has one too.", "Energies are from the Fermi level, and states are counted down to −12 eV, or −17 for Al 3p. A shell may have gaps between its marks, so its centre is a mean and needn't be a level. Weight in a distant band can pull a mark far out, and the centre too.", "Densities of states are of both spins, and are converged to about 5%, except beside narrow peaks and in dips. Those at the Fermi level are averaged over about 0.1 eV, so beside a steep edge they take in its tail.", "The rest of the states lies in shells that aren't named, such as most elements' outer s, or in no orbital, as between the atoms. Most metals' empty p shells aren't projected on, so their neighbours' counts and shares take in part of that weight.", "These states are calculated without spin–orbit coupling, which would split Pt 5d.", "The remaining notes are on the crystal's structure and ground state.", "r²SCAN puts the magnetic metals Cr, Fe and Co too low in energy beside many of their compounds, so one that has been made can seem unstable, most of all where that element is among its competing phases.", "r²SCAN can give a metal moments that are too large, or that the real one lacks, and can choose the wrong order."], "structure": {"cell": {"a": 4.1, "b": 12.299, "c": 5.703}, "sites": [["Co", "2a", 0, 0, 0], ["Co", "4i", 0, 0.334, 0], ["Co", "4j", 0, 0.3347, 0.5], ["Pt", "2d", 0, 0, 0.5], ["Al", "4l", 0, 0.5, 0.236], ["Al", "8n", 0, 0.1716, 0.2436]], "relaxed_in": "r²SCAN", "starting_structure": "a calculated one from the Alexandria database"}, "values": {"filled_shells": {"Co 3d": {"electrons_per_atom": 8.1, "centre_eV": -1.99, "lower_mark_eV": -3.9, "upper_mark_eV": -0.9}, "Pt 5d": {"electrons_per_atom": 9.0, "centre_eV": -4.96, "lower_mark_eV": -6.8, "upper_mark_eV": -2.3}, "Al 3p": {"electrons_per_atom": 2.3, "centre_eV": -4.51, "lower_mark_eV": -8.5, "upper_mark_eV": -1.4}}, "states_at_the_fermi_level_per_eV_per_atom": 0.21, "mean_states_per_eV_per_atom_in_ranges_from_the_fermi_level": {"−1.5 to 0 eV": 0.9, "−0.3 to 0 eV": 0.24, "0 to 0.3 eV": 0.22, "0 to 1.5 eV": 0.39}, "shares_at_the_fermi_level_percent": {"Co 3d": 56, "Al 3p": 26, "Pt 5d": 4, "the rest": 14}, "states_at_the_fermi_level_per_eV_per_atom_of_its_element": {"Co 3d": 0.28, "Pt 5d": 0.096, "Al 3p": 0.11}}, "ground_state": {"method": "r²SCAN", "program": "our DFT code", "energy_above_hull_meV_per_atom": 6, "magnetic_order": "ferrimagnetic"}, "notes_on_the_results": {"notes": ["Within 1.5 eV of the Fermi level the density of states, per eV and atom and averaged over about 0.1 eV, is highest (1.90) at the lower end of that range. Within 1.5 eV of the Fermi level it is lowest (0.21) at the Fermi level."]}, "run_times": {"this_property": ["Our DFT code, r²SCAN single point with density of states (12 atoms, 486 k-points, 3,468-point k-mesh for the density of states, spin-polarised): 63 s on 16 vCPUs (AMD EPYC)."]}}